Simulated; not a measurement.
{"formula": "AlMoF6", "space_group": "Fm-3m", "property": "band gap", "method": {"name": "HSE06, without phonons or spin–orbit coupling", "program": "dft", "known_error": "In our one test on a magnet of a 4d or 5d metal HSE06's gap was about 2 eV wider than the measured one, and in 44 magnetic insulators of 3d metals it missed by 0.7 eV on average."}, "notes": ["Whether the gap is direct is judged in the zone of the magnetic cell, which is twice as large as the crystal's primitive cell and folds its bands.", "Excitations within a partly filled d shell can absorb light far below this gap.", "An atomic sphere holds only a third to three quarters of a 4d or 5d ion's spin.", "The remaining notes are on the crystal's structure and ground state.", "The gap in r²SCAN+U may be too narrow, but a U on Mo or W can also open a gap in a crystal that is really a metal.", "r²SCAN+U can choose the wrong magnetic order, or give one to a crystal that really has none."], "structure": {"cell": {"a": 7.715}, "sites": [["Al", "4a", 0, 0, 0], ["Mo", "4b", 0.5, 0.5, 0.5], ["F", "24e", 0.2333, 0, 0]], "relaxed_in": "r²SCAN+U (U = 2.7 eV on Mo)", "starting_structure": "a calculated one, made by putting other elements into a structure from the Materials Project or the Crystallography Open Database and relaxing it with the learned potential PET-OMat"}, "values": {"band_gap_eV": 4.51, "gap_type": "indirect", "least_direct_gap_eV": 4.6, "sizes_of_the_largest_moments_within_atomic_spheres_μB": {"Mo": 1.76}}, "ground_state": {"method": "r²SCAN+U", "program": "dft", "energy_above_hull_meV_per_atom": 25, "band_gap_eV": 4.62, "magnetic_order": "antiferromagnetic"}, "run_times": {"this_property": ["HSE06 single point, 2 runs (16 atoms, 32 k-points, spin-polarised): 14 to 15 s each on 16 vCPUs (AMD EPYC).", "PBEsol+U single point (16 atoms, 18 k-points, spin-polarised): 7 s on 4 vCPUs (AMD EPYC).", "Together these used 8.2 vCPU-minutes."]}}